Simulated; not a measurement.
{"material": "amorphous Hf₇₉Ti₁₂Zr₉ oxide", "nominal_atomic_percent": {"Hf": 26.33, "O": 66.67, "Ti": 4.0, "Zr": 3.0}, "how_its_cells_were_made": "The learned potential PET-MAD-S 1.6 cooled 6 melts of about 100 atoms (starting temperature 3900 to 4500 K) at 87 to 270 K/ps, with its pressure corrected to DFT's, to 45% of their starting temperature, and then to 300 K in a few ps. VASP, in r²SCAN+rVV10 without spin, then relaxed each glass's atoms and volume at 0 K. Springs kept the hot anions from pairing. So fast a quench leaves more disorder than a real glass has, and the composition may really crystallise or unmix.", "cells": 6, "density": {"method": "The volume that VASP's r²SCAN+rVV10 gave after the learned potential's quench.", "known_error": "It was 4% from the measured density (root mean square) in 45 oxide glasses and dense films.", "g_per_cm3": 8.63}, "thermal_conductivity": {"method": "Calculated by the harmonic theory of Allen and Feldman, in r²SCAN+rVV10 without spin, by our plane-wave PAW DFT code. That relaxed each cell's atoms again at its volume, to 0.003 eV/Å, and found its force constants by perturbation theory, at 500 eV and Γ. They were interpolated to 4×4×4 wavevectors, with the long-ranged forces of the Born charges. A mode's diffusivity sums its couplings to the others by the heat flux, and we gave that sum's delta function a Gaussian's standard deviation of 1.1 to 1.2 meV, which is four spacings of the lower half of the modes. The modes have Bose–Einstein statistics, and the structure is frozen at every temperature. Anharmonicity, the long free paths of sound waves, any electrons' heat and a film's interfaces are left out.", "known_error": "It usually reads low, and it failed its check on films. For about 55 bulk oxide glasses at room temperature, it gave a median 0.8 of the measured value, and 0.65 to 1.1 for eight in ten. About a quarter of those were measured as diffusivities, which we multiplied by our own heat capacities. For 19 oxide and nitride films the median was 0.8 too, but that range was 0.5 to 1.6, and it predicted the changes between one laboratory's films no better than assuming none. In–Zn and In–Ga–Zn oxides read 0.45 to 0.75, and no oxide of Hf or Zr could be checked. Other temperatures are nearly unchecked, and the cold values can be much lower still, as Si₃N₄'s was at 100 K.", "numerical_tests": "In tests on three to fourteen oxide cells each, other k-points, a higher cutoff or HSE06 moved the value at 300 K by under 2%. Twice the atoms moved Al₂O₃'s by 2%, and SiO₂'s by −1 ± 8%. VASP's force constants, with our own sum, agreed within 3% in two cells.", "cautions": ["Some of these results are doubtful; see the notes after them."], "at_300_k_w_per_m_k": 0.911, "its_standard_error_over_the_cells": 0.01, "by_cell_at_300_k_w_per_m_k": {"1": 0.939, "2": 0.937, "3": 0.901, "4": 0.874, "5": 0.911, "6": 0.904}, "thermal_diffusivity_at_300_k_mm2_per_s": 0.349, "by_temperature_w_per_m_k": {"100 K": 0.426, "150 K": 0.603, "200 K": 0.739, "250 K": 0.839, "300 K": 0.911, "400 K": 1.0, "500 K": 1.05, "600 K": 1.08}, "notes_on_the_results": {"cautions": ["In cells 2 and 3, some interpolated modes away from Γ are imaginary, and are left out."]}}, "minimum_thermal_conductivity": {"method": "Cahill and Pohl's formula, for comparison, with the speeds of sound from Voigt's averages of VASP's r²SCAN+rVV10 elastic constants. For those a learned potential proposed how the ions follow a strain.", "known_error": "For about 75 oxides and nitrides, the value at 300 K was a median 1.0 times the measured one, and 0.7 to 1.6 for eight in ten. Such cells' Young's moduli average about a fifth under the measured ones, so the speeds are probably a tenth low.", "longitudinal_and_transverse_speeds_km_per_s": [4.96, 2.59], "at_300_k_w_per_m_k": 0.96, "at_high_temperature_w_per_m_k": 1.1}, "thermodynamics": {"method": "Our harmonic sums over the same r²SCAN+rVV10 modes of our DFT code, at constant volume.", "known_error": "They weren't checked against measurements. They leave out anharmonicity, expansion, the glass transition and the configurational entropy.", "heat_capacity_j_per_g_k": {"100 K": 0.124, "150 K": 0.187, "200 K": 0.237, "250 K": 0.275, "300 K": 0.302, "400 K": 0.337, "500 K": 0.357, "600 K": 0.369}, "vibrational_entropy_at_300_k_j_per_k_and_mole_of_atoms": 19.8, "zero_point_energy_mev_per_atom": 68.3}, "vibrations": {"method": "Our sums over the same harmonic r²SCAN+rVV10 modes and Allen–Feldman diffusivities of our DFT code, with the cells pooled. A participation ratio is 1 where all atoms share a mode's energy equally.", "known_error": "They weren't checked against measurements. In four cells of various glasses, VASP's wavenumbers agreed within about 5 cm⁻¹ (root mean square). So small a cell describes the lowest band poorly, and overstates a localised mode's participation ratio.", "columns": ["per cent of the modes", "their mean diffusivity in mm²/s", "per cent of the conductivity at 300 K", "their mean participation ratio at Γ", "per cent of the infrared intensity at Γ, by the Born charges of every cell"], "by_wavenumber_per_cm": {"0 to 50": [1.7, 0.818, 5.3, 0.17, 0.2], "50 to 100": [7.5, 0.481, 13.4, 0.23, 0.7], "100 to 150": [9.8, 0.396, 14.3, 0.25, 1.5], "150 to 200": [8.8, 0.349, 11.0, 0.32, 2.9], "200 to 250": [7.9, 0.273, 7.4, 0.37, 7.2], "250 to 300": [7.4, 0.284, 6.9, 0.38, 12.6], "300 to 350": [7.2, 0.321, 7.2, 0.37, 15.2], "350 to 400": [7.1, 0.337, 7.0, 0.37, 12.4], "400 to 450": [7.4, 0.337, 6.8, 0.38, 12.4], "450 to 500": [7.0, 0.33, 5.8, 0.35, 8.7], "500 to 550": [6.7, 0.295, 4.5, 0.32, 7.6], "550 to 600": [5.5, 0.297, 3.4, 0.31, 6.2], "600 to 650": [4.3, 0.295, 2.4, 0.28, 4.7], "650 to 700": [3.3, 0.322, 1.8, 0.29, 1.8], "700 to 750": [3.4, 0.318, 1.6, 0.26, 2.2], "750 to 800": [2.7, 0.208, 0.8, 0.19, 1.5], "800 to 850": [1.7, 0.135, 0.3, 0.1, 1.3], "850 to 900": [0.4, 0.083, 0.0, 0.04, 0.5], "900 to 950": [0.1, 0.101, 0.0, 0.03, 0.2]}}, "dielectric_response": {"method": "Perturbation theory in r²SCAN+rVV10 by our DFT code, on a shifted 2×2×2 mesh, with the ions' part from the harmonic modes at Γ. One soft mode can dominate that part in a cell, so these are medians over every cell.", "known_error": "These weren't themselves checked against measurements. In 356 oxide cells both constants were a median 2% above those of a method in VASP, whose static constant erred by about 25% against measured oxides. That one was 1.6 to 1.8 times too high for five of nine films with much La or Zr, and only 0.4 to 0.6 of the four highest measured constants, those of Nb₂O₅, SrTa₂O₆, LaLuO₃ and a bismuth borate.", "electronic_dielectric_constant": 4.66, "static_dielectric_constant": 24.4, "mean_born_charges_e": {"Hf": 5.1, "O": -2.55, "Ti": 4.82, "Zr": 5.21}}, "notes_on_the_results": {"remarks": ["1 of the 6 melts showed Bragg peaks at first, and ended amorphous only when cooled again, faster."]}, "run_times": ["r²SCAN+rVV10 relaxation, perturbation theory with a field and Allen–Feldman sums in our DFT code, 6 runs (99 to 102 atoms): 701 to 797 s each on 16 vCPUs (AMD EPYC)."]}